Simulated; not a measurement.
{"formula": "CsK2MnCl5", "space_group": "I4/mcm", "property": "refractive index and optical absorption", "method": {"name": "r²SCAN+U+rVV10 by independent particles, moved to HSE06's gap, without excitons, local fields, phonons or spin–orbit coupling", "program": "dft", "known_error": "We have no test on magnets, and in our tests on 54 other crystals with direct gaps over 1.2 eV, it missed the refractive index measured below the gap by 3% on average."}, "notes": ["In a magnet one shift for all transitions is crude, and those within an ion's own shell, which colour many such crystals, are missing.", "The onsets share the error of HSE06's gap. We have no test on such salts of divalent manganese, and in our tests on ten ionic halides without moments, to which it gave 4 to 6 eV, HSE06 was 1.1 to 2.6 eV narrower than the measured band gap.", "Coordinates of k are in the reciprocal axes of the conventional cell.", "The remaining notes are on the crystal's structure and ground state.", "In our tests on five chlorides and bromides, the gap in r²SCAN with a U was up to 1.5 eV too narrow.", "r²SCAN+U+rVV10 can choose the wrong magnetic order, or give one to a crystal that really has none."], "values": {"refractive_index_at_long_wavelengths": 1.64, "electronic_permittivity": 2.7, "refractive_index_at_589_nm": 1.66, "refractive_index_at_589_nm_by_polarisation": {"across c": 1.66, "along c": 1.68}, "birefringence_at_long_wavelengths": 0.016, "birefringence_at_589_nm": 0.018, "abbe_number": 47, "onset_of_direct_absorption_at_1_per_μm_eV": 5.73, "onset_above_band_gap_eV": 0.08, "onset_of_direct_absorption_at_10_per_μm_eV": 6.77, "direct_absorption_at_589_nm_per_μm": 0, "efficiency_of_an_ideal_solar_cell_0.5_μm_thick_by_direct_absorption_percent": 0.0}, "structure": {"cell": {"a": 8.549, "c": 14.299}, "sites": [["Cs", "4a", 0, 0, 0.25], ["K", "8h", 0.1618, 0.6618, 0], ["Mn", "4b", 0, 0.5, 0.25], ["Cl", "4c", 0, 0, 0], ["Cl", "16l", 0.1483, 0.6483, 0.3564]], "relaxed_in": "r²SCAN+U+rVV10 (U = 1.7 eV on Mn)", "starting_structure": "a calculated one from the Alexandria database"}, "ground_state": {"method": "r²SCAN+U+rVV10", "program": "dft", "energy_above_hull_meV_per_atom": 26, "magnetic_order": "antiferromagnetic"}, "notes_on_the_results": {"notes": ["Every transition is moved up by 0.88 eV, which makes the least direct gap 5.68 eV, as in HSE06. The band gap in HSE06 is 5.64 eV, and without phonons nothing is absorbed between the two.", "The transition across r²SCAN+U+rVV10's least direct gap, at the zone-boundary point k = (0, 0, 1), is forbidden or nearly so: its Kane energy 2|p|²/m is under 0.01 eV. The first transition at that point whose mean Kane energy is 1 eV or more lies 1.16 eV higher.", "The polarisations' onsets lie close together: their spread, from where one reaches 1 per μm to where all do, is 0.03 eV.", "Up to 13 eV, the mean ε₂, smoothed by 0.1 eV, has peaks of 1.6 at 7.3 eV, 4.0 at 9.2 eV and 3.5 at 10.6 eV."]}, "run_times": {"this_property": ["HSE06 single point with band energies (18 atoms, 16 k-points, bands at 3 k-points, spin-polarised): 59 s on 16 vCPUs (Intel Xeon).", "r²SCAN+U+rVV10 single point with independent-particle optics (18 atoms, 75 k-points, 179 bands, k·p interpolation between the k-points, spin-polarised): 1.7 min on 16 vCPUs (Intel Xeon).", "r²SCAN+U+rVV10 single point with independent-particle optics (18 atoms, 75 k-points, 1 k-point for the optics, 61 empty bands, spin-polarised): 36 s on 16 vCPUs (AMD EPYC).", "Together these used 53 vCPU-minutes."]}}